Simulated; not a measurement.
{"formula": "Ag3CuS2", "space_group": "I4_1/amd", "property": "an insulator's gap by self-consistent GW, with excitons in the screening", "method": {"name": "QSGW with the vertex, starting from the crystal as relaxed in r²SCAN", "program": "Our DFT code; VASP 6.6.1", "in_general": "Quasiparticle self-consistent GW, with a vertex that adds the attraction between electrons and holes to its screening, and so removes most of plain QSGW's excess. A like method missed measured gaps by 0.3 eV on average over 101 crystals (Großmann and colleagues, 2025). Spin–orbit coupling and phonons, which both narrow gaps, are left out. Our DFT code calculates the first step and VASP the further cycles. Our own scripts extrapolate the first step in plane waves and k-points, add the cycles' change, corrected for their coarse mesh, and interpolate onto denser bands."}, "structure": {"origin_choice": 2, "cell": {"a": 8.537, "c": 12.064}, "sites": [["Ag", "8c", 0, 0, 0], ["Ag", "16g", 0.3153, 0.5653, 0.875], ["Cu", "8e", 0, 0.25, 0.2245], ["S", "16h", 0, -0.0023, 0.2131]], "relaxed_in": "r²SCAN", "starting_structure": "a measured one from the Crystallography Open Database"}, "values": {"band_gap_by_QSGW_with_the_vertex_in_eV": null, "least_direct_gap_by_QSGW_with_the_vertex_in_eV": null}, "notes_on_the_results": {"notes": ["QSGW with the vertex: no result. With the vertex the cycles or their screening don't settle, or the gap closes, on 4 k-points. It counts as no value, but in a run on 4 k-points, with no correction, the gap in successive cycles was 1.06, 1.35, 1.02, 1.34, 1.03, 1.33 eV.", "Plain QSGW, by VASP on top of our DFT code's G₀W₀ and without spin–orbit coupling or phonons, does give a gap. Between the two edge states HSE06 gives a gap of 0.97 eV, one step of GW from it gives 1.16 and QSGW gives 1.26. The last figure's numerical error is about ±0.24 eV."]}, "run_times": {"this_calculation": ["Our DFT code, G₀W₀@HSE06 quasiparticle energies with their ground state, 4 runs (24 atoms): from 43 s (1 k-point, 2,292 bands, 165 eV screening cutoff) to 1.9 min (1 k-point, 4,361 bands, 260 eV screening cutoff) on 16 vCPUs, summing to 5.1 min.", "Our DFT code, G₀W₀@HSE06 quasiparticle energies with their ground state (24 atoms, 3×3×3 k-mesh, 1,174 bands, 100 eV screening cutoff): 57 s on 60 vCPUs (AMD EPYC).", "Our DFT code, G₀W₀@HSE06 quasiparticle energies with their ground state (24 atoms, 1 k-point, 1,174 bands, 100 eV screening cutoff): 23 s on 4 vCPUs (AMD EPYC).", "Our DFT code, r²SCAN single point with band energies (24 atoms, 75 k-points, bands at 7 k-points): 14 s on 4 vCPUs (AMD EPYC)."]}}